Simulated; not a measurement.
{"material": "amorphous Si₇₉P₁₅Al₆ oxide", "nominal_atomic_percent": {"Al": 1.97, "O": 67.16, "P": 4.93, "Si": 25.94}, "how_its_cells_were_made": "The learned potential PET-MAD-S 1.6 cooled 6 melts of about 99 atoms (starting temperature 4200 to 4500 K) at 93 to 99 K/ps, with its pressure corrected to DFT's, to 45% of their starting temperature, and then to 300 K in a few ps. VASP, in r²SCAN+rVV10 without spin, then relaxed each glass's atoms and volume at 0 K. Springs kept the hot anions from pairing. So fast a quench leaves more disorder than a real glass has, and the composition may really crystallise or unmix.", "cell": "Number 2 of 6. One cell's values scatter about the glass's.", "atoms_in_the_cell": {"Al": 3, "O": 67, "P": 5, "Si": 25}, "structure": {"method": "A learned potential's quench, last relaxed in r²SCAN+rVV10 by our DFT code.", "cubic_cell_side_angstrom": 11.454, "positions_angstrom": {"Al": [[5.62, 10.53, 1.45], [7.17, 1.09, 3.16], [2.81, 6.53, 3.89]], "O": [[4.26, 8.44, 6.71], [6.83, 9.56, 2.25], [1.85, 0.56, 9.56], [0.93, 11.41, 4.61], [0.29, 5.34, 8.16], [9.22, 1.8, 8.59], [3.45, 0.86, 5.02], [10.34, 4.4, 10.24], [6.76, 8.99, 7.19], [0.46, 8.93, 3.34], [5.53, 6.42, 5.28], [10.71, 7.53, 5.18], [5.14, 11.02, 6.58], [9.71, 1.71, 1.43], [0.35, 9.16, 6.74], [5.98, 0.49, 4.21], [4.81, 9.74, 8.87], [6.96, 4.0, 7.0], [5.35, 7.57, 10.03], [7.7, 8.44, 4.71], [3.2, 8.69, 10.58], [11.3, 0.11, 7.87], [2.98, 6.44, 5.64], [5.26, 9.14, 4.31], [5.35, 9.78, 11.28], [6.66, 3.52, 1.28], [10.54, 0.34, 10.29], [8.58, 0.09, 3.07], [0.78, 2.72, 11.35], [7.75, 6.59, 6.66], [10.23, 6.87, 2.79], [10.23, 9.99, 4.92], [4.12, 10.39, 2.3], [0.3, 2.43, 8.93], [0.52, 7.99, 10.89], [9.28, 8.72, 6.8], [1.39, 9.61, 9.01], [6.78, 1.46, 8.16], [6.21, 7.12, 2.98], [1.33, 5.15, 10.42], [6.6, 4.82, 3.65], [9.15, 10.77, 0.82], [6.95, 5.71, 9.05], [2.27, 11.16, 7.0], [7.53, 2.06, 10.68], [7.82, 2.66, 3.41], [9.66, 6.91, 0.35], [3.31, 7.94, 3.02], [4.22, 5.5, 3.35], [11.22, 4.92, 1.16], [10.09, 6.91, 9.29], [10.92, 11.18, 2.51], [1.14, 6.31, 3.61], [2.87, 9.82, 4.72], [2.69, 4.72, 8.24], [5.39, 2.17, 6.09], [4.98, 3.21, 8.49], [8.7, 4.95, 2.01], [9.69, 9.2, 10.35], [6.33, 0.85, 1.4], [4.8, 6.21, 7.78], [2.02, 7.02, 8.96], [2.86, 2.9, 9.98], [5.02, 2.47, 11.07], [9.19, 4.84, 7.92], [8.07, 11.17, 9.79], [4.65, 5.03, 10.25]], "P": [[4.69, 8.96, 10.2], [9.59, 0.35, 1.94], [5.59, 5.95, 3.8], [10.59, 8.87, 5.98], [1.65, 5.48, 8.9]], "Si": [[6.4, 2.21, 0.38], [5.01, 0.74, 5.44], [4.3, 6.85, 6.38], [10.68, 1.21, 8.88], [9.38, 10.73, 10.67], [5.39, 6.08, 9.26], [1.51, 2.09, 9.99], [3.83, 9.36, 3.51], [7.68, 5.3, 7.63], [7.54, 3.97, 2.57], [5.25, 9.58, 7.25], [11.41, 10.39, 3.83], [7.82, 8.16, 6.3], [1.33, 11.04, 8.29], [11.44, 7.39, 3.7], [0.18, 4.22, 11.23], [9.95, 5.87, 1.57], [10.35, 7.77, 10.63], [1.73, 8.34, 9.88], [6.06, 2.72, 7.42], [7.87, 1.26, 9.31], [6.58, 8.65, 3.54], [2.34, 11.18, 5.37], [10.3, 5.35, 8.93], [4.35, 3.43, 9.93]]}}, "density": {"method": "The volume that VASP's r²SCAN+rVV10 gave after the learned potential's quench.", "known_error": "It was 4% from the measured density (root mean square) in 45 oxide glasses and dense films.", "caution": "Some of these results are doubtful; see the notes after them.", "g_per_cm3": 2.22, "notes_on_the_results": {"caution": ["In this cell, 8.5% of the volume lies over 2.2 Å from any atom, where another cell of this glass has 2%. Such holes can put the density, the conductivity and the dielectric constants far under a dense film's."]}}, "thermal_conductivity": {"method": "Calculated by the harmonic theory of Allen and Feldman, in r²SCAN+rVV10 without spin, by our plane-wave PAW DFT code. That relaxed the cell's atoms again at its volume, to 0.003 eV/Å, and found its force constants by perturbation theory, at 500 eV and Γ. They were interpolated to 4×4×4 wavevectors, with the long-ranged forces of the Born charges. A mode's diffusivity sums its couplings to the others by the heat flux, and we gave that sum's delta function a Gaussian's standard deviation of 1.5 meV, which is four spacings of the lower half of the modes. The modes have Bose–Einstein statistics, and the structure is frozen at every temperature. Anharmonicity, the long free paths of sound waves, any electrons' heat and a film's interfaces are left out.", "known_error": "It usually reads low, and it failed its check on films. For about 55 bulk oxide glasses at room temperature, it gave a median 0.8 of the measured value, and 0.65 to 1.1 for eight in ten. About a quarter of those were measured as diffusivities, which we multiplied by our own heat capacities. For 19 oxide and nitride films the median was 0.8 too, but that range was 0.5 to 1.6, and it predicted the changes between one laboratory's films no better than assuming none. In–Zn and In–Ga–Zn oxides read 0.45 to 0.75, and no oxide of Hf or Zr could be checked. Other temperatures are nearly unchecked, and the cold values can be much lower still, as Si₃N₄'s was at 100 K.", "at_300_k_w_per_m_k": 0.767, "along_x_y_and_z_at_300_k_w_per_m_k": [0.816, 0.776, 0.709], "by_temperature_w_per_m_k": {"100 K": 0.378, "150 K": 0.527, "200 K": 0.632, "250 K": 0.709, "300 K": 0.767, "400 K": 0.849, "500 K": 0.901, "600 K": 0.935}}, "dielectric_response": {"method": "Perturbation theory in r²SCAN+rVV10 by our DFT code, on a shifted 2×2×2 mesh, with the ions' part from the harmonic modes at Γ. One soft mode can dominate that part in a cell.", "known_error": "These weren't themselves checked against measurements. In 356 oxide cells both constants were a median 2% above those of a method in VASP, whose static constant erred by about 25% against measured oxides. That one was 1.6 to 1.8 times too high for five of nine films with much La or Zr, and only 0.4 to 0.6 of the four highest measured constants, those of Nb₂O₅, SrTa₂O₆, LaLuO₃ and a bismuth borate.", "electronic_dielectric_constant": 2.13, "static_dielectric_constant": 3.95, "mean_born_charges_e": {"Al": 2.66, "O": -1.56, "P": 3.35, "Si": 3.19}}, "run_times": ["r²SCAN+rVV10 relaxation, perturbation theory with a field and Allen–Feldman sums in our DFT code (100 atoms): 556 s on 16 vCPUs (AMD EPYC)."]}